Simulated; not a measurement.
{"formula": "Ca2ZnSnO5", "space_group": "Cmc2_1", "property": "electronic permittivity and Born charges", "method": {"name": "HSE06 perturbation theory, with the ions held, on the structure from r²SCAN", "program": "dft", "known_error": "In our tests of HSE06 on 19 crystals without moments, the electronic permittivity was typically 2% from the measured one, and at worst 35% too low."}, "notes": ["The indices and the reflectance, at normal incidence, hold well below the gap and above the vibrations, and the polarisability is by Clausius and Mossotti's relation. A single permittivity is a mean over directions, and the single index and the reflectance follow from the mean electronic permittivity. The principal indices are listed lowest first, and the birefringence is their spread.", "Tensors have x along a and y in the plane of a and b, and a Born tensor is that of the atom at its site's listed position, with a row for each direction of the field. An element's sites are numbered in the structure's order.", "The structure's stability wasn't tested in HSE06.", "The values leave out spin–orbit coupling.", "The remaining notes are on the crystal's structure and ground state.", "The gap in r²SCAN is typically 20 to 30% too narrow, by our tests."], "values": {"electronic_permittivity": 3.63, "refractive_index": 1.9, "principal_refractive_indices": [1.862, 1.919, 1.932], "birefringence": 0.069, "reflectance_below_the_gap": 0.097, "electronic_polarisability_Å3_per_formula_unit": 12.7, "electronic_permittivity_tensor": [[3.73, 0, 0], [0, 3.68, 0], [0, 0, 3.47]], "born_charges_e": [{"site": "Ca1", "mean": 2.44, "tensor": [[2.35, 0, 0], [0, 2.42, 0.25], [0, 0.23, 2.55]]}, {"site": "Ca2", "mean": 2.41, "tensor": [[2.34, 0, 0], [0, 2.46, 0.09], [0, 0.11, 2.43]]}, {"site": "Zn", "mean": 2.06, "tensor": [[1.96, 0, 0], [0, 2.26, -0.01], [0, -0.01, 1.95]]}, {"site": "Sn", "mean": 3.89, "tensor": [[4.64, 0, 0], [0, 3.94, -0.01], [0, -0.08, 3.09]]}, {"site": "O1", "mean": -2.08, "tensor": [[-2.12, 0, 0], [0, -2.43, 0.11], [0, 0.18, -1.69]]}, {"site": "O2", "mean": -2.17, "tensor": [[-2.58, 0, 0], [0, -1.77, 0.04], [0, 0.03, -2.16]]}, {"site": "O3", "mean": -2.25, "tensor": [[-2.65, 0, 0], [0, -1.94, 0.17], [0, 0.07, -2.17]]}, {"site": "O4", "mean": -2.11, "tensor": [[-1.75, 0, 0], [0, -2.72, 0.02], [0, -0.11, -1.87]]}, {"site": "O5", "mean": -2.18, "tensor": [[-2.18, 0, 0], [0, -2.23, -0.03], [0, 0.01, -2.13]]}]}, "structure": {"cell": {"a": 3.209, "b": 13.548, "c": 10.451}, "sites": [["Ca", "4a", 0, 0.1138, 0], ["Ca", "4a", 0, 0.1216, 0.4506], ["Zn", "4a", 0, 0.4904, 0.2413], ["Sn", "4a", 0, 0.228, 0.7044], ["O", "4a", 0, 0.0773, 0.681], ["O", "4a", 0, 0.2747, 0.3356], ["O", "4a", 0, 0.2796, 0.0681], ["O", "4a", 0, 0.3748, 0.6699], ["O", "4a", 0, 0.4977, 0.9277]], "relaxed_in": "r²SCAN", "starting_structure": "a calculated one from the Alexandria database"}, "ground_state": {"method": "r²SCAN", "program": "dft", "energy_above_hull_meV_per_atom": 79, "magnetic_order": "none"}, "run_times": {"this_property": ["HSE06 single point (18 atoms, 20 k-points): 45 s on 16 vCPUs (Intel Xeon).", "HSE06 DFPT permittivity and Born charges with their ground state (18 atoms, 20 k-points, further k-points of its own for the field's response): 2.6 min on 16 vCPUs (Intel Xeon).", "Together these used 54 vCPU-minutes."]}}